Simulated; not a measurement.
{"title": "A matched pair for the selective deposition of HfO₂: HfCl₄, with hexyne as the inhibitor, on oxidised Mo and on SiO₂", "precursor": "HfCl₄ [hafnium tetrachloride]", "inhibitor": "hexyne [3-hexyne]", "co-reactant": "H₂O [water]", "series": ["Selective deposition: HfCl₄ [hafnium tetrachloride], after hexyne [3-hexyne], on two surfaces. The first is each member in turn, and the second is amorphous SiO₂ with 4.1 OH per nm²", "Selective deposition: HfCl₄ [hafnium tetrachloride], after each inhibitor, on two surfaces. The first is amorphous MoO₃ with 4.1 OH per nm² (a model of molybdenum's native oxide), and the second is amorphous SiO₂ with 4.1 OH per nm²"], "method": "Plane-wave PAW DFT, on periodic slabs. Learned potentials quenched any glass and proposed the poses and paths, and r²SCAN+rVV10 refined the lowest, so it gives the structures, bond lengths and charges. The other functionals' energies are single points on those structures, with hybrids only where the slab has a gap. A lower pose or path may exist, and only a few sorts of first reaction were searched. On a layer those were up to three sorts at what is left of the surface, and one attack on the inhibitor.", "known_errors": "Such calculations failed our test of whether they predict a measured selectivity. A kinetic rule, which we fixed beforehand, turned their energies into a call of growth on one surface, on the other, or with no selectivity. It was right for 22 of 50 published cases (44%), where always saying “no selectivity” is right for 25. Of the 25 selective cases it got 6 and had 3 backwards, and it called 9 of the other 25 selective. Where all the functionals agreed it was right for 19 of 38. On 24 further cases it got 11, as does that same guess. This tests the slabs, the energies and that rule together, and says nothing of any one energy's accuracy. The simpler comparisons of rates that are given here weren't tested themselves, and neither they nor the methods' agreement should be read as a forecast of whether or where a film grows. Each surface is one small, ideal patch, which is taken to stay as it is. A rate is that of the most reactive site that was found, however scarce, so a face with few such sites can seem as reactive as one with many. Steps, grain boundaries, dirt, later reactions, the precursor's decomposition in the gas and the growth of nuclei are left out, so a ratio of first steps' rates isn't a film's selectivity. This method's transition states missed our check against measurements: r²SCAN+rVV10 put 18 of 19, mostly of small molecules on silicon and metals, lower against the gas than experiments do, and was off by 0.38 eV on average (76% of their mean size, or 3.7 decades in a rate at 250 °C), and rev-vdW-DF2 by 0.30 eV (59%). A second check judged r²SCAN+rVV10's mean errors by pass marks that we fixed beforehand. Its measurements are mostly of small molecules, and its desorptions mostly of weakly bound ones, near 200 K. The 55 free-energy barriers to desorption from metals were 22% off, mostly too high, which passes, but is no better than guessing one value for all (rev-vdW-DF2 was 30% off, mostly too low, and misses). Without Au and Ag r²SCAN+rVV10's error is 32%, which would miss. The 31 on bare oxides and graphite were 18% off, which passes (rev-vdW-DF2 was 29% off, and misses). The 20 prefactors of desorption were 1.5 decades off, mostly too high, which only just passes, but is no better than guessing one value for all. The 16 free-energy barriers to a first reaction on metals were 26% off, mostly too low, which misses (rev-vdW-DF2 was 26% off, mostly too low, and misses). The 14 free-energy barriers to a layer's decomposition on metals were 51% off, mostly too high, which misses, and is no better than guessing one value for all (rev-vdW-DF2 was 50% off, and misses). The worst was four times too high, in a perfect layer that left its fragments no free site, and 3 more layers gave no value. The 10 chances that a precursor reacts at a collision were 4.2 decades off, too high in 8, which misses, and is no better than guessing one value for all (rev-vdW-DF2 was 4.0 decades off, too high in 8, and misses). About half of those references are our estimates from the dose that saturates a face, whereas the calculation is for its best site. The 12 chances that H₂ or CH₄ reacts at a collision with a metal were 1.6 decades off, too high in 12, which passes (rev-vdW-DF2 was 1.0 decades off, too high in 10, and passes). The 43 full layers' densities were 27% off, which misses. On metals the outcome was right for 42 of 43 molecules that react on heating, and 18 of 27 that leave whole, which misses. Another 5 of its slowest cases hadn't ended. No rate was checked for a precursor of Mo, Ru or Hf, on a native oxide, or for any precursor on a layer. The SiO₂ slab isn't in its lowest form. The values here count from the slab as it was prepared, unless they say otherwise.", "definitions": "Energies are electronic ones, in eV, with no zero-point term. A binding energy, a top and a reaction energy count from the surface and the molecule apart, and are negative where they lie lower. A reaction's top is its highest saddle, or what stands in for one, and its products may lie higher still. Its barrier is that top above the whole molecule's bound state, as it's given. No barrier was searched between that state and the gas or a path's start, so the desorption barrier is taken as the binding's size. A reaction's values are those of the site where its path was followed, and its product may lie lower at another. A table of the fastest reaction's rates takes each method's own fastest at each temperature. But on a layer each reaction's way in from the gas was followed too, and gives the top where it's the harder step. A layer's loss counts from the intact layer, with any co-reactant apart. It's that of one of the better-held molecules, so a weaker one may go sooner, and the last ones later. A method that has no value for it is given r²SCAN+rVV10's in the fates. Those and the uptakes are a freshly dosed layer's, before any co-reactant. A star marks what is bound to the surface, and ·H a molecule or ligand that has taken up a hydrogen.", "rates": {"about": "Rates are by transition-state theory, from each named method's energies on r²SCAN+rVV10's structures, with a value for each temperature. The spread is the range of the methods' logarithms. rev-vdW-DF2 and optB88-vdW are close kin, so their agreement shows little. Gases are ideal, with their translation, rigid rotation, symmetry number and spin. Calculated vibrations are r²SCAN+rVV10's harmonic ones, of the whole molecule and of the surface's light atoms that it engages. A small imaginary one counts as real, and any under 50 cm⁻¹ is raised to that. Vibrations from the clean face are r²SCAN+rVV10's harmonic ones for the same sort of state without the inhibitor, so they leave out any entropy that crowding takes. Estimated vibrations come from a rule of ours, which turns a gas's rigid motions into soft vibrations and is fitted to calculated ones, so their prefactors are only typical ones. On 919 calculated states, most of them outside that fit, it misses the free energy's thermal part by 12% on average (about 13-fold in a rate at 280 °C), and by far more with bulky ligands, so it's shifted to match a like calculated state where there is one. Every site is taken to cover 0.2 nm², to match the calculated one, to ignore its neighbours and to trap each molecule that strikes it while it's empty. Desorption follows from that by detailed balance. “At once” marks a constant over kT/h, about 10¹³ s⁻¹, where this theory fails and no spread is given. A reaction's rate is how fast an unreacted site is converted for good, if that were its only reaction. A product can fall back until its by-product leaves, or until a further step uses it up, which is assumed to take a second. Only the time that a site spends unreacted is counted, so a rate can exceed that step's. A layer's group that leaves as a molecule counts as lost only once it's in the gas. The rate includes the wait for a molecule, so it can't exceed the collisions, and methods that all reach that limit may still differ on the barrier. Tunnelling, other conformers and a weakly bound molecule's free gliding are left out, so the spread isn't the whole error. These are single steps on an ideal face, and not rates of growth.", "celsius": [150, 250, 350], "pressures_Pa": {"precursor": 10, "inhibitor": 100, "co-reactant": 100}}, "surfaces": {"oxidised Mo": {"is": "amorphous MoO₃ with 4.1 OH per nm² (a model of molybdenum's native oxide)", "note": "This is one patch of 1.5 nm² of one glass, whose sites differ from each other and from other patches'. It has a hollow about 5 Å deep. All of its Mo is Mo(VI), where a real native oxide has lower oxides and the metal beneath it, which can take or give electrons.", "slab's_band_edges_from_the_vacuum_eV": {"r²SCAN+rVV10": {"highest_filled": -8.36, "lowest_empty": -6.07}, "HSE06-D3(BJ)": {"highest_filled": -9.15, "lowest_empty": -5.84}}}, "SiO₂": {"is": "amorphous SiO₂ with 4.1 OH per nm²", "note": "This is one patch of 1.5 nm² of one glass, whose sites differ from each other and from other patches'. It has strained small rings, and hollows about 5 Å deep.", "slab's_band_edges_from_the_vacuum_eV": {"r²SCAN+rVV10": {"highest_filled": -8.15, "lowest_empty": -1.93}, "HSE06-D3(BJ)": {"highest_filled": -9.09, "lowest_empty": -1.75}}}}, "precursor_on_the_clean_surfaces": {"oxidised Mo": {"doubts": ["Some of these results are doubtful; see the notes after them."], "whole_molecule": {"shortest_distances_Å": {"its Hf to the face's O": 2.16, "its Cl to the face's Mo": 2.8, "its Cl to the face's H": 2.08}, "its_most_stretched_bond": "Hf–Cl, by 14%", "bader_charge_of_the_bound_molecule_e": 0.04, "binding_energy_eV": {"r²SCAN+rVV10": -1.42, "rev-vdW-DF2": -1.02, "optB88-vdW": -1.31, "HSE06-D3(BJ)": -1.11, "ωB97M-V": -1.25, "spread": "0.40 eV (28%)"}, "vibrations": "calculated", "desorption": {"log10_prefactor_per_second_at_250_C": 17.4, "log10_rate_constant_per_second": {"r²SCAN+rVV10": [4.7, 6.7], "rev-vdW-DF2": [6.3, 8.4, 9.9], "optB88-vdW": [2.9, 5.7, 7.6], "HSE06-D3(BJ)": [5.3, 7.7, 9.2], "ωB97M-V": [3.6, 6.3, 8.1]}}}, "fastest_reaction_by_r²SCAN+rVV10_at_250_C": {"equation": "O–H* + HfCl₄ → O–HfCl₃* + HCl", "sort": "exchange of its Cl with the face's O–H", "lengths_at_its_top_Å": {"O–H, parting": 1.4, "H–Cl, forming": 1.42, "Hf–O, forming": 2.15}, "desorption_barrier_of_the_by_product_eV": {"r²SCAN+rVV10": 0.61, "rev-vdW-DF2": 0.5, "optB88-vdW": 0.6, "HSE06-D3(BJ)": 0.55, "ωB97M-V": 0.54, "spread": "0.11 eV (18%)"}, "vibrations": "calculated", "log10_prefactor_per_second_at_250_C": 12.7}, "other_reactions": [{"equation": "HfCl₄ → HfCl₃* + Cl*", "doubts": ["Some of these results are doubtful; see the notes after them."], "r²SCAN+rVV10": {"reaction_energy_eV": -1.01}, "notes_on_the_results": {"doubts": ["Its top is a constrained structure, and no saddle.", "At 250 °C its product mostly falls back."]}}], "notes_on_the_results": {"doubts": ["The face has rearranged under the bound molecule, in that 1 of its Mo–O and 1 of its O–H bonds parted. The binding includes that, and no barrier to it was searched for.", "D3's coefficients for Mo switch near these structures, by a step of about 0.18 eV for each such atom, so HSE06-D3(BJ)'s values are less sure."]}}, "SiO₂": {"cell": "1.45 nm², 101 atoms before the gas, 1×1 k-points and 540 eV", "whole_molecule": {"shortest_distances_Å": {"its Hf to the face's O": 2.32, "its Cl to the face's H": 2.36}, "its_most_stretched_bond": "Hf–Cl, by 6%", "bader_charge_of_the_bound_molecule_e": -0.04, "binding_energy_eV": {"r²SCAN+rVV10": -1.32, "rev-vdW-DF2": -1.03, "optB88-vdW": -1.28, "HSE06-D3(BJ)": -1.36, "ωB97M-V": -1.44, "spread": "0.41 eV (31%)"}, "vibrations": "calculated", "desorption": {"log10_prefactor_per_second_at_250_C": 17.4, "log10_rate_constant_per_second": {"r²SCAN+rVV10": [3.0, 5.7, 7.6], "rev-vdW-DF2": [6.4, 8.5, 9.9], "optB88-vdW": [3.5, 6.2, 8.0], "HSE06-D3(BJ)": [2.5, 5.4, 7.3], "ωB97M-V": [4.6, 6.7]}}}, "fastest_reaction_by_r²SCAN+rVV10_at_250_C": {"equation": "O–H* + HfCl₄ → O–HfCl₃* + HCl", "sort": "exchange of its Cl with the face's O–H", "lengths_at_its_top_Å": {"O–H, parting": 1.39, "H–Cl, forming": 1.43, "Hf–O, forming": 2.1}, "desorption_barrier_of_the_by_product_eV": {"r²SCAN+rVV10": 0.5, "rev-vdW-DF2": 0.4, "optB88-vdW": 0.49, "HSE06-D3(BJ)": 0.43, "ωB97M-V": 0.49, "spread": "0.10 eV (20%)"}, "vibrations": "calculated", "log10_prefactor_per_second_at_250_C": 12.5}}}, "inhibitor_layers": {"oxidised Mo": {"form": "a layer of C₆H₁₁ from hexyne, held by C–O bonds, in place of some of the face's H (hexyne + H* → C₆H₁₁*)", "doubts": ["Some of these results are doubtful; see the notes after them."], "molecules_in_the_cell": 4, "molecules_per_nm2": 2.7, "height_Å": 3.5, "bonds_to_the_face": {"C–O": {"for_each_molecule": 1.0, "mean_Å": 1.37}}, "share_of_the_face_hidden_from_above": 0.85, "widest_opening_from_above_Å": 2.0, "widest_opening_with_one_missing_Å": 3.8, "face's_protons_left_in_the_cell": {"O–H": 2}, "energy_of_adding_the_first_eV": {"r²SCAN+rVV10": -1.92, "rev-vdW-DF2": -1.86, "optB88-vdW": -2.07, "HSE06-D3(BJ)": -1.84, "spread": "0.23 eV (12%)"}, "loss_by_heat": {"equation": "C₆H₁₁O* + H* → C₆H₁₂O", "doubts": ["The C₆H₁₂O that leaves is the enol. The ketone wasn't searched, and may leave sooner.", "Some of these results are doubtful; see the notes after them."], "note": "In r²SCAN+rVV10 its top is crossed far faster than this, and the rate is set by the escape of what leaves.", "reaction_energy_with_the_by_product_adsorbed_eV": {"r²SCAN+rVV10": 0.85, "rev-vdW-DF2": 0.8, "optB88-vdW": 0.81, "HSE06-D3(BJ)": 0.87, "spread": "0.07 eV (8%)"}, "reaction_energy_with_the_by_product_in_the_gas_eV": {"r²SCAN+rVV10": 2.72, "rev-vdW-DF2": 2.47, "optB88-vdW": 2.89, "HSE06-D3(BJ)": 2.52, "spread": "0.42 eV (15%)"}, "vibrations": "calculated", "log10_rate_per_molecule_per_second": {"r²SCAN+rVV10": [-12.3, -6.3, -2.3], "rev-vdW-DF2": [-9.4, -3.9, -0.3], "optB88-vdW": [-14.3, -8.0, -3.7], "HSE06-D3(BJ)": [-10.0, -4.4, -0.7], "spread": [4.9, 4.1, 3.4]}, "notes_on_the_results": {"doubts": ["D3's coefficients for Mo switch near these structures, by a step of about 0.17 eV for each such atom, so HSE06-D3(BJ)'s values are less sure.", "The step C₆H₁₁O* + H* → C₆H₁₂O uses up a cell's 2 remaining acidic H, so by itself it can take at most 2 of its 4 molecules, and only thins the layer.", "The layer is crowded, in that its weakest molecule gains 0.3 eV less than a lone one in r²SCAN+rVV10. Any one molecule's loss can relieve that, so a fast loss may only thin the layer."]}}, "loss_by_H₂O": {"equation": "C₆H₁₁O* + H₂O → C₆H₁₂O + OH*", "doubts": ["The C₆H₁₂O that leaves is the enol. The ketone wasn't searched, and may leave sooner.", "Some of these results are doubtful; see the notes after them."], "reaction_energy_with_the_by_product_in_the_gas_eV": {"r²SCAN+rVV10": 0.58, "rev-vdW-DF2": 0.54, "optB88-vdW": 0.78, "HSE06-D3(BJ)": 0.57, "spread": "0.24 eV (41%)"}, "vibrations": "calculated", "log10_rate_per_molecule_per_second": {"r²SCAN+rVV10": [-7.3, -5.4, -4.2], "rev-vdW-DF2": [-7.9, -5.9, -4.6], "optB88-vdW": [-7.7, -5.8, -4.5], "HSE06-D3(BJ)": [-10.1, -7.8, -6.2], "spread": [2.8, 2.0]}, "notes_on_the_results": {"doubts": ["A stretch of its way has no located saddle, and a higher one may lie there.", "D3's coefficients for Mo switch near these structures, by a step of about 0.18 eV for each such atom, so HSE06-D3(BJ)'s values are less sure.", "The layer is crowded, in that its weakest molecule gains 0.3 eV less than a lone one in r²SCAN+rVV10. Any one molecule's loss can relieve that, so a fast loss may only thin the layer."]}}, "notes_on_the_results": {"doubts": ["D3's coefficients for Mo switch near these structures, by a step of about 0.18 eV for each such atom, so HSE06-D3(BJ)'s values are less sure."]}}, "SiO₂": {"form": "a layer of C₆H₁₁ from hexyne, held by C–O bonds, in place of some of the face's H (hexyne + H* → C₆H₁₁*)", "doubts": ["Some of these results are doubtful; see the notes after them."], "molecules_in_the_cell": 5, "molecules_per_nm2": 3.4, "height_Å": 4.4, "bonds_to_the_face": {"C–O": {"for_each_molecule": 1.0, "mean_Å": 1.39}}, "share_of_the_face_hidden_from_above": 0.94, "widest_opening_from_above_Å": 1.2, "widest_opening_with_one_missing_Å": 4.1, "face's_protons_left_in_the_cell": {"O–H": 1}, "energy_of_adding_the_first_eV": {"r²SCAN+rVV10": -1.68, "rev-vdW-DF2": -1.61, "optB88-vdW": -1.79, "HSE06-D3(BJ)": -1.78, "ωB97M-V": -1.64, "spread": "0.18 eV (11%)"}, "notes_on_the_results": {"doubts": ["By r²SCAN+rVV10 this form wouldn't be taken up in 100 s at 100 Pa and then stay for a second, between 100 and 300 °C, so the layer may not form.", "The layer with a hole lies 0.3 eV above the best packing of as many molecules, and one of its face's atoms is 1.6 Å from its place on the clean face. So the hole may be more reactive than a site that was never filled."]}}}, "precursor_on_a_full_layer": {"oxidised Mo": {"note": "These take the layer as given, though r²SCAN+rVV10 doesn't show it to stay at 150 °C.", "doubts": ["Some of these results are doubtful; see the notes after them."], "not_searched": ["The clean face's reaction HfCl₄ → HfCl₃* + Cl* wasn't searched here."], "whole_molecule": {"shortest_distances_Å": {"its Hf to the face's O": 2.17}, "height_of_its_Hf_above_the_undisturbed_layer's_highest_heavy_atom_Å": -0.5, "bader_charge_of_the_bound_molecule_e": -0.08, "binding_energy_eV": {"r²SCAN+rVV10": -0.99, "rev-vdW-DF2": -0.79, "optB88-vdW": -1.04, "HSE06-D3(BJ)": -0.95, "spread": "0.25 eV (25%)"}, "vibrations": "estimated", "desorption": {"log10_prefactor_per_second_at_250_C": 17.8, "log10_rate_constant_per_second": {"r²SCAN+rVV10": [6.0, 8.3, 9.8], "rev-vdW-DF2": [8.4, 10.2, 11.4], "optB88-vdW": [5.4, 7.8, 9.4], "HSE06-D3(BJ)": [6.5, 8.7, 10.2], "spread": [3.0, 2.0]}}}, "notes_on_the_results": {"doubts": ["D3's coefficients for Mo switch near these structures, by a step of about 0.17 eV for each such atom, so HSE06-D3(BJ)'s values are less sure."]}}, "SiO₂": "It wasn't calculated, since this layer isn't shown to stay at any of these temperatures, by any of the methods."}, "precursor_on_a_layer_with_one_molecule_missing": {"oxidised Mo": {"note": "These take the layer as given, though r²SCAN+rVV10 doesn't show it to stay at 150 °C.", "doubts": ["Some of these results are doubtful; see the notes after them."], "not_searched": ["The clean face's reaction HfCl₄ → HfCl₃* + Cl* wasn't searched here."], "whole_molecule": {"shortest_distances_Å": {"its Hf to the face's O": 2.16}, "height_of_its_Hf_above_the_undisturbed_layer's_highest_heavy_atom_Å": 0.0, "bader_charge_of_the_bound_molecule_e": -0.06, "binding_energy_eV": {"r²SCAN+rVV10": -1.1, "rev-vdW-DF2": -0.86, "optB88-vdW": -1.12, "HSE06-D3(BJ)": -1.07, "spread": "0.26 eV (24%)"}, "vibrations": "estimated", "desorption": {"log10_prefactor_per_second_at_250_C": 17.8, "log10_rate_constant_per_second": {"r²SCAN+rVV10": [4.8, 7.3, 9.0], "rev-vdW-DF2": [7.6, 9.6, 10.9], "optB88-vdW": [4.5, 7.1, 8.8], "HSE06-D3(BJ)": [5.1, 7.6, 9.2], "spread": [3.1, 2.5, 2.1]}}}, "notes_on_the_results": {"doubts": ["D3's coefficients for Mo switch near these structures, by a step of about 0.18 eV for each such atom, so HSE06-D3(BJ)'s values are less sure."]}}, "SiO₂": "It wasn't calculated, since this layer isn't shown to stay at any of these temperatures, by any of the methods."}, "comparison": {"about": "These are calculated steps on ideal slabs, and no forecast of whether or where a film grows, even where the methods agree. A rule that we built on such steps called 22 of 50 published cases of selective deposition rightly (44%), where always saying “no selectivity” gets 25. What follows comes from the same states as the rates above. The precursor's uptake is how often an empty site gains it for at least a second. Where the bound molecule stays that long, every collision is assumed to count, less any that a calculated saddle before that state turns back. Otherwise it's the collisions times the chance of its likeliest reaction that leaves its central atom there. It has a range where a product can fall back or carry that atom off, or where the whole molecule, if it ignored its neighbours, would fill most sites but leaves within a second, as the further step that uses that state up takes a second or no time. Where r²SCAN+rVV10 has a by-product leave within that second, its calculated exit is the further step, and gives no range. By our own criterion the inhibitor stays where a lone molecule takes the layer's form within 100 s at 100 Pa, and then can't return to the gas within a second. A form that loses an H to a metal, or an acidic one to a bare metallic nitride's N or a metal's adsorbed O (whose hop to the metal is assumed), stays instead unless it's over 0.2 eV uphill in free energy, with that H adsorbed or gone as H₂ at 0.1 Pa, and always where we lack the H's energy. The layer is then taken to be complete, unless heat removes one of its molecules, or takes one over the top of a scission on a metal (other than a β hydrogen's), within a second, which may only thin it, and the precursor then has no rate. Nor has it where a form that wouldn't last crosses such a top, or loses one of two fragments other than H, sooner than it returns to the gas. Otherwise, where no form stays the surface is taken to be clean, though a few molecules may still break there, and where only another form does, whose layer wasn't calculated, the precursor has no rate. A layer is full by our own cut-off on what a further molecule gains, and a missing molecule's site is as it was before the inhibitor came. Further bonds, cross-links and reactions of a molecule's leftover ligands are left out, and only a few sorts of loss were searched. A form that has given off a by-product is assumed not to return, though on a hydroxylated oxide it might, by taking a neighbouring OH's proton.", "the_inhibitor's_fate": {"oxidised Mo": {"rev-vdW-DF2": ["reacts too slowly to stay", "reacts too slowly to stay", "has no known fate (its layer's energies and a lone molecule's disagree)"], "optB88-vdW": ["stays", "stays", "stays"]}, "SiO₂": {"r²SCAN+rVV10": ["reacts too slowly to stay", "reacts too slowly to stay", "reacts too slowly to stay"], "rev-vdW-DF2": ["reacts too slowly to stay", "reacts too slowly to stay", "reacts too slowly to stay"], "optB88-vdW": ["reacts too slowly to stay", "reacts too slowly to stay", "reacts too slowly to stay"], "HSE06-D3(BJ)": ["reacts too slowly to stay", "reacts too slowly to stay", "reacts too slowly to stay"], "ωB97M-V": ["reacts too slowly to stay", "reacts too slowly to stay", "reacts too slowly to stay"]}}, "log10_of_the_precursor's_uptake_on_oxidised Mo_over_that_on_SiO₂": {"without the inhibitor": {"r²SCAN+rVV10": [0.0, -0.1, -0.2], "rev-vdW-DF2": [-0.1, 0.0, 0.2], "optB88-vdW": [0.0, 0.0, -0.1], "HSE06-D3(BJ)": [-0.2, -0.4, -0.7], "ωB97M-V": [-0.2, -0.6, -1.1], "spread": [0.2, 0.6, 1.3]}}, "at_250_C": {"the inhibitor": "By r²SCAN+rVV10, on oxidised Mo the inhibitor stays, and on SiO₂ it reacts too slowly to stay. By rev-vdW-DF2 and HSE06-D3(BJ), on oxidised Mo it reacts too slowly to stay.", "without the inhibitor": "By r²SCAN+rVV10, on oxidised Mo the precursor is taken up by reacting (O–H* + HfCl₄ → O–HfCl₃* + HCl), at about 10^4 s⁻¹. On SiO₂ the precursor is taken up by reacting (O–H* + HfCl₄ → O–HfCl₃* + HCl), at about 10^4 s⁻¹. Its calculated uptake is within tenfold on the two by all 5 methods. It's over 1 s⁻¹ on both by all 5 methods."}}, "run_times": {"about": "Measured hours of all the calculations that this pair draws on, most of which other records share. A card is a GPU.", "programs": ["dft", "dft", "PET-MAD-S 1.6.0", "simple-dftd3 1.7"], "r²SCAN+rVV10": {"core_hours": 1088.07}, "rev-vdW-DF2": {"core_hours": 41.54}, "optB88-vdW": {"core_hours": 38.4}, "HSE06-D3(BJ)": {"core_hours": 197.49, "card_hours": 0.17}, "ωB97M-V": {"core_hours": 8.22, "card_hours": 0.32}, "searches, and other runs": {"core_hours": 528.51, "card_hours": 0.29}}}